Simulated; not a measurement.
{"formula": "Mg4Rh7Sb6", "space_group": "Im-3m", "property": "Mössbauer parameters", "of": {"nucleus": "121Sb"}, "method": {"name": "r²SCAN", "program": "dft", "known_error": "In our tests its isomer shifts missed 16 measured ones by 0.5 mm/s on average, and its quadrupole couplings missed 83 measured ones of various elements, three of them Sb's, by 10% in the median."}, "notes": ["The parameters are for atoms at rest. Velocities are for the γ ray of 37.13 keV. The coupling is eQVzz, for the ground level's tabulated quadrupole moment Q of −543 mb (Stone, IAEA, INDC(NDS)-0833, 2021).", "The isomer shift is against InSb, from the density at the nucleus by a straight line that is fitted to the measured shifts of 16 sites. In our tests that line put InSb itself at +0.47 mm/s, and not at zero. How well it ranks similar crystals hasn't been tested.", "Spin–orbit coupling is left out, which can move the gradients at and beside Sb. In our tests it moved some heavy elements' by next to nothing, and Bi's in Bi₂Se₃ by over half."], "values": {"sites": {"Sb": {"isomer_shift_mm_per_s": 1.68, "quadrupole_coupling_mm_per_s": 0.92, "Vzz_1e21_V_per_m2": -2.1, "asymmetry": 0, "Vzz_axis": "along ⟨100⟩ (towards a neighbouring Rh)"}}}, "structure": {"cell": {"a": 8.503}, "sites": [["Mg", "8c", 0.25, 0.25, 0.25], ["Rh", "2a", 0, 0, 0], ["Rh", "12d", 0.25, 0, 0.5], ["Sb", "12e", 0.3135, 0, 0]], "relaxed_in": "r²SCAN", "starting_structure": "a guess, made by putting other elements into another crystal's structure, and relaxing or resizing it with learned potentials"}, "ground_state": {"method": "r²SCAN", "program": "dft", "energy_above_hull_meV_per_atom": 36, "magnetic_order": "none"}, "notes_on_the_results": {"notes": ["By Löwdin's projections, Sb's valence shell holds 1.61 s and 3.67 p electrons, of which the p orbital along the axis of Vzz holds 1.17 electrons, and the two across it 1.25 each on average. These counts move charge from anions to cations, so they compare only between sites with like neighbours, and to about 0.03 electron. In our tests an imbalance of under 0.2 electron followed the gradient poorly. In a few test crystals an s electron was worth about −19 mm/s of shift, and a p electron +1."]}, "run_times": {"this_property": ["r²SCAN single point with electric field gradients (17 atoms, 9×9×9 k-mesh): 7 s on 16 vCPUs (AMD EPYC).", "r²SCAN single point with electric field gradients (17 atoms, 7×7×7 k-mesh): 27 s on 4 vCPUs (Intel Xeon).", "r²SCAN single point (17 atoms, 7×7×7 k-mesh): 48 s on 4 vCPUs (Intel Xeon).", "Together these used 6.9 vCPU-minutes."]}}